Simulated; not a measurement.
{"formula": "InAlCl4", "space_group": "Pnma", "property": "band gap under pressure", "method": {"name": "r²SCAN+rVV10, from cells of slightly less and more volume with the shape and atoms relaxed, at 0 K", "program": "dft", "known_error": "In our tests of r²SCAN on nine mostly stiff crystals without moments, the gap's dE/d ln V was on average 1.0 eV from the measured one and its dE/dP 7 meV per GPa, though a soft crystal's error per GPa can be many times that."}, "notes": ["The remaining notes are on the crystal's structure and ground state.", "The gap of a halide in r²SCAN+rVV10 is typically 25 to 35% too narrow, by our tests."], "caution": "Some of these results are doubtful; see the notes after them.", "structure": {"cell": {"a": 10.509, "b": 6.948, "c": 9.265}, "sites": [["In", "4c", 0.2013, 0.25, 0.2249], ["Al", "4c", 0.0667, 0.25, 0.6874], ["Cl", "4c", 0.2406, 0.25, 0.566], ["Cl", "4c", 0.4014, 0.25, 0.9473], ["Cl", "8d", 0.0667, 0.0011, 0.8247]], "relaxed_in": "r²SCAN+rVV10", "starting_structure": "a measured one from the Crystallography Open Database"}, "values": {"gap_slope_with_pressure_meV_per_GPa": -86.2, "gap_slope_with_log_volume_eV": 1.3, "least_direct_gap_slope_with_log_volume_eV": 1.45, "hydrostatic_bulk_modulus_GPa": 15.1}, "ground_state": {"method": "r²SCAN+rVV10", "program": "dft", "energy_above_hull_meV_per_atom": 0, "band_gap_eV": 4.24, "magnetic_order": "none"}, "notes_on_the_results": {"notes": ["With 2% less and more volume (steps of 0.02 in ln V), and the shape and atoms relaxed, the pressure changes by +0.33 and −0.28 GPa, which is a bulk modulus of 15.1 GPa. Each 1% of volume changes a by 0.31%, b by 0.31% and c by 0.38%.", "The r²SCAN+rVV10 gap changes by −26 meV when squeezed and by +26 meV when stretched, so dE/d ln V is 1.30 eV and dE/dP is −86.2 meV per GPa.", "The least direct gap changes by −29 meV when squeezed and by +29 meV when stretched, so its dE/d ln V is 1.45 eV and its dE/dP is −96.0 meV per GPa.", "Its elastic constants didn't settle whether the structure is mechanically stable, and these results are for it with its symmetry kept.", "The remaining notes are on the crystal's structure and ground state.", "Its volume ends 5% smaller than in the measured structure from which it began, which is beyond the usual error."]}, "run_times": {"this_property": ["r²SCAN+rVV10 relaxation in a fixed cell, 6 runs (24 atoms, 60 k-points): from 13 s (1 step) to 41 s (5 steps) on 16 vCPUs (AMD EPYC), summing to 2.6 min.", "r²SCAN+rVV10 single point with band energies, 3 runs (24 atoms, 16 k-points): from 11 s (bands at 23 k-points) to 16 s (bands at 37 k-points) on 16 vCPUs (AMD EPYC), summing to 42 s.", "Together these used 53 vCPU-minutes."]}}